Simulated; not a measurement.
{"reaction": "Mo(NtBu)2(NMe2)2 + HF → Mo(NtBu)2F(NMe2) + HNMe2", "what": "Exchange of NMe2 in bis(tert-butylimido)bis(dimethylamido)molybdenum with HF, in the gas", "ligands": {"NtBu": "tert-butylimido", "NMe2": "dimethylamido"}, "about": "Each species is calculated as one uncharged molecule in vacuum, in its lowest form found, whatever its form in a real solid, liquid or vapour. Molecules are chosen to fill series, and some have never been made.", "series": ["Exchange of NMe2 in Mo(NtBu)2(NMe2)2 with a co-reactant, in the gas"], "method": {"program": "The DFT code, in Gaussian basis sets, with all electrons and scalar relativity (X2C).", "structures": "Shapes, conformers and spins were searched with the learned potential OrbMol-v2. The lowest few of each spin were then relaxed in PBE0-D3(BJ), which also gave the harmonic vibrations. That used x2c-TZVPPall on C and H, and the energies' basis on other atoms.", "energies": "Single points on those structures, each with a search for lower electronic states, in x2c-TZVPPall (quadruple zeta from K on) with added diffuse functions, and with no counterpoise correction. Open shells are unrestricted, and so is a singlet where that lowers it. Each species has the spin that is lowest in ωB97M-V, which is the main method. ωB97M(2) is a double hybrid.", "thermal_terms": "An ideal gas at 1 bar, of rigid rotors with PBE0-D3(BJ)'s unscaled harmonic vibrations. The entropy of modes under about 100 cm⁻¹ is damped by Grimme's formula. Only one conformer counts, so entropies and free energies of floppy molecules are rough. All the methods share these terms, and the spin–orbit shift.", "charges_and_bond_orders": "Intrinsic charges and spin populations come from the DFT code's own form of intrinsic atomic orbitals, and bond orders are Wiberg–Mayer indices in similar orbitals.", "spin_orbit_coupling": "Its shift is that of self-consistent two-component PBE0, in a triple-zeta basis with spin–orbit core potentials on heavy atoms. A light degenerate radical has its first-order lowering instead, and a free F, Cl or Br atom has its hydride's shift plus that lowering (an atom's from the DFT code's built-in PBE atom)."}, "check_against_measurements": "This reaction counts as unchecked, as the check had too few cases like it. On 30 measured exchange enthalpies (nearly all the mean, per ligand, of replacing all of a centre's halides, methyls or hydrides with HF or water), ωB97M-V is off by a mean of 5 kJ/mol (11%), and passes the marks that were set beforehand.", "check_of_the_search": "Of 139 random reactions that were searched again, with 2.5 times the effort and other random starts, 0 of 263 species and 2 of 32 saddles came out over 4 kJ/mol lower. The largest fall in a barrier was 41 kJ/mol (13%). The reaction enthalpies moved by a mean of 0.1 kJ/mol (0.04%). That leaves out 1 whose repeat hadn't ended.", "products_less_reactants": {"enthalpy_at_298_K_kJ_per_mol": {"ωB97M-V": -62.2, "PBE0-D3(BJ)": -55.3, "r²SCAN-D4": -65.6, "ωB97M(2)": -55.3}, "agreement": "The 4 values agree on its sign. They span 10 kJ/mol, or 17% of ωB97M-V's.", "its_parts_kJ_per_mol": {"ωB97M-V electronic energy": -68.3, "spin–orbit shift": 0.0, "PBE0-D3(BJ) zero-point energy": 11.2, "heating to 298 K": -5.2}, "PBE0-D3(BJ)_entropy_at_298_K_J_per_mol_K": 31, "ωB97M-V_Gibbs_energy_at_1_bar_kJ_per_mol": {"298 K": -71, "500 K": -79, "700 K": -87}, "D3(BJ)_dispersion's_part_of_PBE0's_value_kJ_per_mol": 16.0}, "barrier": {"path": "One step, in the reactant's spin, in which one molecule of the co-reactant binds to the centre, and passes a hydrogen to the leaving ligand's donor atom. No other mechanism was searched, and one may be faster. Any complex of the two reactants isn't calculated here. Where a Lewis acid meets a base such as NH3 or H2O, the barrier from their complex can be higher by 100 kJ/mol or more.", "search": "It's the lowest found in 48 tries with the learned potential OrbMol-v2, refined in PBE0-D3(BJ). It was followed downhill to both sides in PBE0-D3(BJ) too.", "check_against_measurements": "This kind of step is unchecked, as the check had no such case. A check on 9 measured activation energies (of β-hydride elimination from alkyls of B, Al and Ga, and of the decay of SiH4, Si2H6 and GeH4) missed its marks, as only 5 gave a saddle in PBE0. With ωB97M-V added for such saddles, 9 of the same cases give one, and ωB97M-V is off by a mean of 10 kJ/mol (6.3%), and most on Si2H6, whose saddle lies under its products. Its changes between like molecules are 83% off, and too few are clear for a verdict.", "notes": ["The saddle lies below the separate reactants, which first bind to each other."], "from_the_separate_reactants_to_the_saddle_without_tunnelling": {"enthalpy_at_298_K_kJ_per_mol": {"ωB97M-V": -24.6, "PBE0-D3(BJ)": -25.6, "r²SCAN-D4": -37.9, "ωB97M(2)": -27.3}, "agreement": "The 4 values agree on its sign. They span 13 kJ/mol, or 54% of ωB97M-V's.", "its_parts_kJ_per_mol": {"ωB97M-V electronic energy": -22.4, "spin–orbit shift": 0.0, "PBE0-D3(BJ) zero-point energy": 4.1, "heating to 298 K": -6.3}, "PBE0-D3(BJ)_entropy_at_298_K_J_per_mol_K": -153, "ωB97M-V_Gibbs_energy_at_1_bar_kJ_per_mol": {"298 K": 21, "500 K": 52, "700 K": 83}, "D3(BJ)_dispersion's_part_of_PBE0's_value_kJ_per_mol": -11.0}, "saddle_in_PBE0-D3(BJ)": {"imaginary_wavenumber_cm⁻¹": 419, "breaking": [{"bond": "F–H", "length_Å": 1.175, "order": 0.34}, {"bond": "Mo–N", "length_Å": 2.125, "order": 0.5}], "forming": [{"bond": "N–H", "length_Å": 1.232, "order": 0.48}, {"bond": "Mo–F", "length_Å": 2.628, "order": 0.1}], "moving_hydrogen's_intrinsic_charge_e": 0.36, "centre's_intrinsic_charge_e": 1.41, "atoms_Å": "Mo 0.000 0.000 0.000; C 1.003 1.616 3.548; C 1.521 1.732 2.116; C 3.016 1.415 2.060; C 1.271 3.133 1.570; N 0.851 0.752 1.310; H 1.182 0.614 3.942; H -0.070 1.813 3.581; H 1.509 2.337 4.194; H 3.366 1.474 1.029; H 3.578 2.127 2.667; H 3.207 0.409 2.441; H 0.210 3.377 1.618; H 1.597 3.186 0.531; H 1.823 3.871 2.156; C -1.547 3.333 -0.753; C -1.792 2.051 -1.541; C -3.288 1.746 -1.600; C -1.217 2.188 -2.951; N -1.133 0.940 -0.917; H -1.901 3.222 0.273; H -0.482 3.560 -0.731; H -2.076 4.168 -1.215; H -3.468 0.823 -2.154; H -3.694 1.630 -0.594; H -3.822 2.558 -2.099; H -0.137 2.326 -2.898; H -1.668 3.042 -3.462; H -1.424 1.289 -3.534; C 0.769 -1.664 -2.446; N 1.355 -1.009 -1.288; C 2.356 -1.836 -0.635; H 0.192 -2.551 -2.159; H 0.107 -0.972 -2.964; H 1.553 -1.983 -3.142; H 1.913 -2.739 -0.200; H 2.840 -1.269 0.160; H 3.122 -2.149 -1.354; C -2.305 -1.879 0.282; N -1.032 -1.427 0.795; C -0.712 -2.036 2.065; H -2.553 -1.361 -0.641; H -3.105 -1.696 1.013; H -2.283 -2.958 0.083; H 0.219 -1.634 2.458; H -0.606 -3.122 1.960; H -1.511 -1.851 2.796; F 1.774 1.303 -1.436; H 1.751 0.132 -1.527"}}, "rates": {"method": "Transition-state theory for this one path, with no tunnelling or recrossing, for a free precursor molecule in 100 Pa of the co-reactant. It's capped where the step or its reverse would outrun the collisions of hard spheres 5 Å across. Where the two bind by over about 90 kJ/mol, most of the precursor can be held as their complex, and reacts more slowly than this. It's the forward rate alone, in the high-pressure limit, so a small molecule at a reactor's pressure can be far slower, and a surface far faster. The rates aren't checked against measurements, and an error of 10 kJ/mol changes one 8-fold at 300 °C. The methods share their entropies, whose error can be tenfold too, and isn't in the spread.", "200 °C": {"log10_of_the_rate_per_s": {"ωB97M-V": 4.7, "PBE0-D3(BJ)": 4.8, "r²SCAN-D4": 6.2, "ωB97M(2)": 5.0}, "spread_across_methods_in_powers_of_ten": 1.5, "in_ωB97M-V": {"set_by": "the saddle", "ΔH_kJ_per_mol": -26, "log10_of_the_prefactor_of_exp(−ΔH/RT)_per_s": 1.8}}, "300 °C": {"log10_of_the_rate_per_s": {"ωB97M-V": 4.3, "PBE0-D3(BJ)": 4.4, "r²SCAN-D4": 5.5, "ωB97M(2)": 4.5}, "spread_across_methods_in_powers_of_ten": 1.2, "in_ωB97M-V": {"set_by": "the saddle", "ΔH_kJ_per_mol": -26, "log10_of_the_prefactor_of_exp(−ΔH/RT)_per_s": 1.9}}, "400 °C": {"log10_of_the_rate_per_s": {"ωB97M-V": 4.0, "PBE0-D3(BJ)": 4.1, "r²SCAN-D4": 5.1, "ωB97M(2)": 4.2}, "spread_across_methods_in_powers_of_ten": 1.0, "in_ωB97M-V": {"set_by": "the saddle", "ΔH_kJ_per_mol": -26, "log10_of_the_prefactor_of_exp(−ΔH/RT)_per_s": 2.0}}}, "species": [{"species": "Mo(NtBu)2(NMe2)2", "name": "bis(tert-butylimido)bis(dimethylamido)molybdenum", "formula": "C12H30MoN4", "spin": "singlet", "starts_relaxed": {"by the learned potential": 48, "by DFT, until clearly higher": 2}, "in_PBE0-D3(BJ)": {"bonds_to_the_centre": [{"ligand": "NtBu", "count": 2, "distances_Å": {"Mo–N": 1.74}, "bond_order": 1.79, "relaxed_force_constant_N_per_m": 644, "ligand's_intrinsic_charge_e": -0.41}, {"ligand": "NMe2", "count": 2, "distances_Å": {"Mo–N": 1.96}, "bond_order": 0.86, "relaxed_force_constant_N_per_m": 337, "ligand's_intrinsic_charge_e": -0.29}], "angles_degrees": {"N–Mo–N": [107, 113, 115]}, "centre's_charge_e": {"intrinsic": 1.4, "Bader": 2.31}, "dipole_moment_D": 0.23, "highest_filled_level_eV": -5.5, "orbital_gap_eV": 5.1, "zero_point_energy_kJ_per_mol": 1093.5, "entropy_at_298_K_J_per_mol_K": 685, "strongest_harmonic_infrared_bands_[cm⁻¹,km/mol]": [[1004, 252], [1273, 448], [2972, 558], [3009, 179], [3136, 180]], "atoms_Å": "Mo 0.000 0.000 0.000; C 0.527 2.240 3.073; C 1.573 1.736 2.079; C 2.737 1.087 2.828; C 2.086 2.891 1.222; N 0.970 0.745 1.237; H 0.146 1.413 3.674; H -0.312 2.692 2.543; H 0.962 2.986 3.743; H 3.481 0.713 2.123; H 3.219 1.808 3.491; H 2.381 0.248 3.429; H 1.261 3.358 0.683; H 2.809 2.527 0.490; H 2.569 3.648 1.844; C -0.408 3.009 -2.354; C -1.477 2.312 -1.512; C -1.924 3.222 -0.370; C -2.676 1.948 -2.387; N -0.927 1.102 -0.976; H 0.456 3.258 -1.737; H -0.074 2.354 -3.160; H -0.803 3.928 -2.793; H -2.662 2.714 0.252; H -1.072 3.486 0.259; H -2.367 4.141 -0.759; H -2.369 1.283 -3.195; H -3.120 2.845 -2.825; H -3.438 1.440 -1.794; C 0.950 -1.197 -2.595; N 1.220 -0.955 -1.200; C 2.496 -1.487 -0.791; H 0.898 -2.273 -2.811; H 0.004 -0.746 -2.888; H 1.744 -0.775 -3.228; H 2.531 -2.579 -0.912; H 2.694 -1.256 0.254; H 3.311 -1.065 -1.398; C -1.012 -1.836 2.160; N -1.269 -1.196 0.895; C -2.569 -1.529 0.369; H -0.045 -1.533 2.557; H -1.013 -2.931 2.062; H -1.785 -1.574 2.898; H -2.755 -1.002 -0.565; H -3.363 -1.260 1.081; H -2.658 -2.608 0.176"}}, {"species": "HF", "name": "hydrogen fluoride", "formula": "HF", "smiles": "F", "spin": "singlet"}, {"species": "Mo(NtBu)2F(NMe2)", "name": "bis(tert-butylimido)(dimethylamido)fluoromolybdenum", "formula": "C10H24FMoN3", "spin": "singlet", "starts_relaxed": {"by the learned potential": 40, "by DFT, until clearly higher": 2}, "in_PBE0-D3(BJ)": {"bonds_to_the_centre": [{"ligand": "NtBu", "count": 2, "distances_Å": {"Mo–N": 1.73}, "bond_order": 1.83, "relaxed_force_constant_N_per_m": 677, "ligand's_intrinsic_charge_e": -0.38}, {"ligand": "F", "count": 1, "distances_Å": {"Mo–F": 1.892}, "bond_order": 0.6, "relaxed_force_constant_N_per_m": 362, "ligand's_intrinsic_charge_e": -0.56}, {"ligand": "NMe2", "count": 1, "distances_Å": {"Mo–N": 1.937}, "bond_order": 0.95, "relaxed_force_constant_N_per_m": 364, "ligand's_intrinsic_charge_e": -0.22}], "angles_degrees": {"F–Mo–N": [110, 113], "N–Mo–N": [106, 112]}, "centre's_charge_e": {"intrinsic": 1.52, "Bader": 2.4}, "dipole_moment_D": 3.27, "highest_filled_level_eV": -6.41, "orbital_gap_eV": 5.63, "zero_point_energy_kJ_per_mol": 886.4, "entropy_at_298_K_J_per_mol_K": 619, "strongest_harmonic_infrared_bands_[cm⁻¹,km/mol]": [[649, 167], [1012, 152], [1274, 419], [2989, 186], [3137, 182]], "atoms_Å": "Mo 0.000 0.000 0.000; C -4.047 0.349 -0.056; C -3.004 -0.608 -0.634; C -3.204 -2.006 -0.056; C -3.113 -0.641 -2.157; N -1.704 -0.117 -0.276; H -3.973 0.383 1.032; H -3.892 1.357 -0.444; H -5.054 0.023 -0.324; H -3.088 -1.990 1.029; H -2.470 -2.699 -0.469; H -4.203 -2.379 -0.294; H -2.954 0.356 -2.571; H -4.103 -0.991 -2.460; H -2.362 -1.310 -2.578; C 2.589 -2.986 -0.949; C 1.080 -2.833 -0.758; C 0.588 -3.789 0.327; C 0.358 -3.107 -2.076; N 0.817 -1.485 -0.342; H 3.114 -2.779 -0.016; H 2.833 -4.001 -1.267; H 2.948 -2.287 -1.706; H 1.097 -3.588 1.270; H -0.484 -3.669 0.484; H 0.786 -4.824 0.040; H -0.720 -3.003 -1.949; H 0.570 -4.121 -2.423; H 0.685 -2.402 -2.841; F 0.725 1.391 -1.059; C -0.766 0.983 2.707; N 0.228 0.314 1.898; C 1.280 -0.266 2.700; H -1.545 1.417 2.085; H -0.304 1.789 3.289; H -1.232 0.284 3.415; H 0.872 -0.991 3.418; H 1.798 0.513 3.274; H 2.011 -0.771 2.073"}}, {"species": "HNMe2", "name": "dimethylamine", "formula": "C2H7N", "smiles": "CNC", "spin": "singlet"}], "run_times": ["search over shapes, conformers and spins, with the learned potential OrbMol-v2, 4 runs (2 to 47 atoms): 10 to 820 s each on 4 vCPUs (AMD EPYC).", "PBE0-D3(BJ) relaxations and vibrations, in the DFT code, 2 runs (39 to 47 atoms): 392 to 870 s each on 16 vCPUs (AMD EPYC).", "single points in four functionals, with PBE0's charges and bond orders, in the DFT code, 2 runs (39 to 47 atoms): 212 to 296 s each on 16 vCPUs (AMD EPYC).", "PBE0-D3(BJ) relaxations and vibrations, in the DFT code, 2 runs (2 to 10 atoms): 4 to 17 s each on 4 vCPUs (AMD EPYC).", "single points in four functionals, with PBE0's charges and bond orders, in the DFT code, 2 runs (2 to 10 atoms): 9 to 28 s each on 4 vCPUs (AMD EPYC).", "PBE0 single points without and with spin–orbit coupling, in the DFT code, 3 runs (39 to 49 atoms): 25 to 31 s each on 16 vCPUs (AMD EPYC).", "PBE0 single points without and with spin–orbit coupling, in the DFT code, 2 runs (2 to 10 atoms): 3 to 4 s each on 4 vCPUs (AMD EPYC).", "search for the saddle point, with the learned potential OrbMol-v2 (49 atoms): 2,529 s on 4 vCPUs (AMD EPYC).", "PBE0-D3(BJ) saddle search and vibrations, in the DFT code (49 atoms): 723 s on 32 vCPUs (AMD EPYC).", "single points in four functionals, with PBE0's charges and bond orders, in the DFT code (49 atoms): 195 s on 32 vCPUs (AMD EPYC)."]}